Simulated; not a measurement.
{"formula": "Sr2ZnGe3", "space_group": "Fmmm", "property": "orbital make-up of the electronic states", "method": {"name": "r²SCAN, with Löwdin's projections of the states", "program": "our DFT code", "known_error": "In our tests on 61 crystals, our DFT code and VASP agreed within 0.05 eV on a centre and 1 point on a share nine times in ten, but another choice of orbitals often changes a share by 10 to 60% of itself, and typically moves a centre by 0.1 eV, or by 0.3 for an early metal's d and 0.7 for a metal's p."}, "notes": ["Our DFT code projects the states on free atoms' orbitals, made orthogonal by Löwdin's method, and our own script averages over energy, so counts and shares are approximate.", "A shell's centre is the mean energy of the middle 80% of its filled states, over all its element's atoms, and its marks are the means around their 10% and 90% points. Its count includes its share of the bonds, so a formally empty shell has one too.", "In our tests against measurement (in arXiv:1505.05245 and arXiv:2007.11150), r²SCAN put the d states of Zn and Cd 1.6 to 3.2 eV too high.", "Energies are from the Fermi level, and states are counted down to −17 eV. A shell may have gaps between its marks, so its centre is a mean and needn't be a level. Weight in a distant band can pull a mark far out, and the centre too.", "Densities of states are of both spins, and are converged to about 5%, except beside narrow peaks and in dips. Those at the Fermi level are averaged over about 0.1 eV, so beside a steep edge they take in its tail.", "The rest of the states lies in shells that aren't named, such as most elements' outer s, or in no orbital, as between the atoms. Most metals' empty p shells aren't projected on, so their neighbours' counts and shares take in part of that weight.", "The empty d shell of Sr is projected on for the shares, and not for the counts.", "The d shell of Sr is wide enough to take in part of the neighbours' states, so its weight at the Fermi level can be too high."], "structure": {"cell": {"a": 8.557, "b": 9.345, "c": 14.733}, "sites": [["Sr", "8f", 0.25, 0.25, 0.25], ["Sr", "8h", 0, 0.2401, 0], ["Zn", "8i", 0, 0, 0.3337], ["Ge", "8i", 0, 0, 0.1687], ["Ge", "16n", 0.243, 0, 0.4154]], "relaxed_in": "r²SCAN", "starting_structure": "a calculated one from the Alexandria database"}, "values": {"filled_shells": {"Zn 3d": {"electrons_per_atom": 9.9, "centre_eV": -8.12, "lower_mark_eV": -8.6, "upper_mark_eV": -7.8}, "Ge 4s": {"electrons_per_atom": 1.5, "centre_eV": -9.18, "lower_mark_eV": -11.3, "upper_mark_eV": -4.5}, "Ge 4p": {"electrons_per_atom": 3.5, "centre_eV": -3.1, "lower_mark_eV": -7.3, "upper_mark_eV": -1.1}}, "states_at_the_fermi_level_per_eV_per_atom": 0.38, "mean_states_per_eV_per_atom_in_ranges_from_the_fermi_level": {"−1.5 to 0 eV": 0.29, "−0.3 to 0 eV": 0.31, "0 to 0.3 eV": 0.38, "0 to 1.5 eV": 0.42}, "shares_at_the_fermi_level_percent": {"Sr 4d": 44, "Ge 4p": 38, "Ge 4s": 8, "Zn 3d": 1, "the rest": 9}, "states_at_the_fermi_level_per_eV_per_atom_of_its_element": {"Sr 4d": 0.5, "Zn 3d": 0.013, "Ge 4s": 0.061, "Ge 4p": 0.28}}, "ground_state": {"method": "r²SCAN", "program": "our DFT code", "energy_above_hull_meV_per_atom": 26, "magnetic_order": "none"}, "notes_on_the_results": {"notes": ["Within 1.5 eV of the Fermi level the density of states, per eV and atom and averaged over about 0.1 eV, is highest (0.57) at the lower end of that range. Within 1.5 eV of the Fermi level it is lowest (0.18) at −0.60 eV."]}, "run_times": {"this_property": ["Our DFT code, r²SCAN single point with density of states, 2 runs (12 atoms, 6×6×6 k-mesh, 12×12×12 k-mesh for the density of states): 32 to 76 s each on 16 vCPUs.", "Of these, the runs added for the analysis of the shells (methods run: r²SCAN) used 20 vCPU-minutes.", "Of these, the runs added for the analysis of the Fermi level (methods run: r²SCAN) used 8.5 vCPU-minutes.", "A calculation may also rest on runs that weren't added for it."]}}